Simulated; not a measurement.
{"formula": "Na2Ba2B10O17(OH)2", "space_group": "C2", "property": "band gap", "method": {"name": "HSE06, without phonons or spin–orbit coupling, but for the values that name the coupling", "program": "dft"}, "structure": {"cell": {"a": 11.452, "b": 6.678, "c": 9.339, "beta": 93.68}, "sites": [["Na", "2a", 0, -0.0026, 0], ["Na", "2a", 0, 0.4821, 0], ["Ba", "4c", 0.1685, 0.1899, 0.3934], ["H", "4c", 0.2119, 0.8559, 0.828], ["B", "4c", 0.0325, 0.5194, 0.6735], ["B", "4c", 0.0521, 0.8854, 0.6365], ["B", "4c", 0.1173, 0.7515, 0.23], ["B", "4c", 0.1637, 0.2086, 0.7245], ["B", "4c", 0.2485, 0.2507, 0.9721], ["O", "2b", 0, 0.9582, 0.5], ["O", "4c", 0.0295, 0.9024, 0.2491], ["O", "4c", 0.066, 0.3236, 0.6517], ["O", "4c", 0.069, 0.5475, 0.2591], ["O", "4c", 0.0942, 0.6741, 0.6232], ["O", "4c", 0.1404, 0.7506, 0.0718], ["O", "4c", 0.1501, 0.2236, 0.8834], ["O", "4c", 0.1588, 0.001, 0.6759], ["O", "4c", 0.2257, 0.7962, 0.3131], ["O", "4c", 0.2285, 0.2788, 0.1146]], "relaxed_in": "r²SCAN", "starting_structure": "a measured one from the Crystallography Open Database"}, "values": {"band_gap_eV": 6.62, "gap_type": "direct", "valence_top_at": "Γ", "conduction_bottom_at": "Γ", "least_direct_gap_eV": 6.62, "band_gap_with_spin_orbit_eV": 6.62}, "ground_state": {"method": "r²SCAN", "program": "dft", "energy_above_hull_meV_per_atom": 0, "band_gap_eV": 5.47, "magnetic_order": "none"}, "notes_on_the_results": {"notes": ["Spin–orbit coupling doesn't change the gap in r²SCAN on this structure, and so is taken not to change HSE06's."], "on_the_method": {"known_error": "In our tests on 19 crystals other than halides to which it gave over 6 eV, HSE06 missed the measured gap, mostly an edge of absorption, by 0.65 eV on average, and was usually too narrow."}}, "run_times": {"this_property": ["HSE06 single point with band energies (35 atoms, 18 k-points, bands at 4 k-points): 40 s on 16 vCPUs (AMD EPYC).", "r²SCAN+SOC single point with band energies (35 atoms, 30 k-points, with a search for the band edges over many further k-points): 87 s on 16 vCPUs (AMD EPYC).", "Together these used 34 vCPU-minutes.", "Of these, the runs added for a study of the band edges with spin–orbit coupling (methods run: r²SCAN+SOC) used 23 vCPU-minutes.", "A calculation may also rest on runs that weren't added for it."]}}